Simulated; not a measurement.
{"formula": "Cs8Au5I", "space_group": "I-4", "property": "Mössbauer parameters", "of": {"nucleus": "197Au"}, "method": {"name": "r²SCAN", "program": "dft", "known_error": "Those of linear gold(I) were 11 to 38% too small, and those of square-planar gold(III) up to 1.9 mm/s off, most of all where the measured one is near zero."}, "notes": ["Spin–orbit coupling is left out, which can move the gradients at and beside Au and I. In our tests it moved some heavy elements' by next to nothing, and Bi's in Bi₂Se₃ by over half.", "The line was fitted to shifts from −1.47 to +2.45 mm/s, so one outside that range may be further off."], "caution": "Some of these results are doubtful; see the notes after them.", "values": {"sites": {"Au1": {"isomer_shift_mm_per_s": null, "quadrupole_splitting_mm_per_s": 0.36, "Vzz_1e21_V_per_m2": 3.41, "asymmetry": 0, "Vzz_axis": "along c"}, "Au2": {"isomer_shift_mm_per_s": null, "quadrupole_splitting_mm_per_s": 0.32, "Vzz_1e21_V_per_m2": 2.99, "asymmetry": 0.33, "Vzz_axis": "at 46° to its shortest bond (to Cs)"}}}, "structure": {"cell": {"a": 10.976, "c": 10.87}, "sites": [["Cs", "8g", 0.0757, 0.3201, 0.9413], ["Cs", "8g", 0.0744, 0.1669, 0.3004], ["Au", "2a", 0, 0, 0], ["Au", "8g", 0.1298, 0.2498, 0.619], ["I", "2c", 0, 0.5, 0.25]], "relaxed_in": "r²SCAN", "starting_structure": "a calculated one from the Alexandria database"}, "ground_state": {"method": "r²SCAN", "program": "dft", "energy_above_hull_meV_per_atom": 26, "magnetic_order": "none"}, "notes_on_the_results": {"notes": ["The parameters are for atoms at rest. Velocities are for the γ ray of 77.3 keV. The splitting has the sign of eQVzz, for the ground level's tabulated quadrupole moment Q of +547 mb (Stone, IAEA, INDC(NDS)-0833, 2021). A site's number counts its element's sites in the structure's order.", "At Au1 the isomer shift comes out as +7.83 mm/s.", "At Au2 the isomer shift comes out as +7.87 mm/s.", "At Au2, a coarser mesh of k-points changes the quadrupole splitting by 0.02 mm/s.", "By Löwdin's projections in the DFT code, Au1's d orbitals hold 9.82 electrons, and dxy + dx²−y² − (dxz + dyz)/2 − dz² is 0.00, with z along the axis of Vzz; Au2's d orbitals hold 9.82 electrons, and dxy + dx²−y² − (dxz + dyz)/2 − dz² is 0.00, with z along the axis of Vzz. These counts move charge from anions to cations, so they compare only between sites with like neighbours, and to about 0.03 electron. A positive imbalance makes Vzz more positive, but uneven p orbitals, which aren't counted, often outweigh it.", "The isomer shift is against a source in Pt, from the density at the nucleus by a straight line that is fitted to the measured shifts of 12 sites. It misses those by nearly a fifth of their range, so the shift isn't given as a value.", "The remaining notes are on the crystal's structure and ground state.", "The ground state's Fermi level lies about 0.2 eV above a gap of about 3.0 eV, with 2 electrons between them for every 14 atoms."]}, "run_times": {"this_property": ["r²SCAN single point with electric field gradients (14 atoms, 288 k-points): 3.4 min on 4 vCPUs (Intel Xeon).", "r²SCAN single point with electric field gradients on a coarser k-mesh as a check (14 atoms, 192 k-points): 2.2 min on 4 vCPUs (Intel Xeon).", "r²SCAN single point (14 atoms, 192 k-points): 51 s on 16 vCPUs (Intel Xeon).", "Together these used 36 vCPU-minutes."]}}